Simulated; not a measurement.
{"formula": "Cd4Te3O11(TeO3)", "space_group": "P-1", "property": "band gap", "method": {"name": "HSE06, without phonons or spin–orbit coupling, but for the values that name the coupling", "program": "dft", "known_error": "In our tests on 31 oxides and halides of Zn, Cd, Ga, In, Ge, Sn or Sb, HSE06's gap was nearly always narrower than the measured one, by 0.55 eV on average."}, "notes": ["The change that spin–orbit coupling makes to the gap is from HSE06 made self-consistent with it.", "Coordinates of k are in the reciprocal axes of the conventional cell."], "values": {"band_gap_eV": 3.6, "gap_type": "indirect, but nearly direct", "valence_top_at": "zone-boundary point k = (0, 0, 0.5)", "conduction_bottom_at": "zone-boundary point k = (0, 0.5, 0)", "least_direct_gap_eV": 3.62, "least_direct_gap_at": "zone-boundary point k = (0, 0.5, 0)", "band_gap_with_spin_orbit_eV": 3.6, "least_direct_gap_with_spin_orbit_eV": 3.61}, "structure": {"cell": {"a": 7.446, "b": 8.353, "c": 10.022, "alpha": 87.05, "beta": 78.87, "gamma": 77.19}, "sites": [["Cd", "1a", 0, 0, 0], ["Cd", "1d", 0.5, 0, 0], ["Cd", "2i", 0.1901, 0.347, 0.8917], ["Cd", "2i", 0.2567, 0.4908, 0.4921], ["Cd", "2i", 0.3082, 0.6252, 0.1131], ["Te", "2i", 0.042, 0.1673, 0.6462], ["Te", "2i", 0.1198, 0.2695, 0.2337], ["Te", "2i", 0.3762, 0.7237, 0.7732], ["Te", "2i", 0.44, 0.8986, 0.3488], ["O", "2i", 0.0036, 0.8213, 0.1621], ["O", "2i", 0.043, 0.3551, 0.4103], ["O", "2i", 0.0623, 0.4647, 0.1331], ["O", "2i", 0.1144, 0.8036, 0.7561], ["O", "2i", 0.1999, 0.6917, 0.342], ["O", "2i", 0.206, 0.1538, 0.067], ["O", "2i", 0.2114, 0.0512, 0.3253], ["O", "2i", 0.2308, 0.2896, 0.6443], ["O", "2i", 0.3181, 0.8456, 0.9353], ["O", "2i", 0.3588, 0.3319, 0.2229], ["O", "2i", 0.3673, 0.5322, 0.8882], ["O", "2i", 0.4113, 0.9368, 0.6678], ["O", "2i", 0.43, 0.6125, 0.6083], ["O", "2i", 0.4958, 0.1831, 0.827]], "relaxed_in": "r²SCAN", "starting_structure": "a measured one from the Crystallography Open Database"}, "ground_state": {"method": "r²SCAN", "program": "dft", "energy_above_hull_meV_per_atom": 0, "band_gap_eV": 2.57, "band_gap_with_spin_orbit_eV": 2.57, "magnetic_order": "none"}, "run_times": {"this_property": ["HSE06 single point with band energies (44 atoms, 18 k-points, bands at 7 k-points): 65 s on 32 vCPUs (AMD EPYC).", "HSE06 single point with band energies (44 atoms, 8 k-points, bands at 1 k-point): 34 s on 16 vCPUs (AMD EPYC).", "HSE06+SOC single point with band energies (44 atoms, 8 k-points, bands at 1 k-point): 3.1 min on 32 vCPUs (AMD EPYC).", "Together these used 2.4 vCPU-hours."]}}